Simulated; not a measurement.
{"material": "AlN with Mg on 33.3% of the cation sites and Ta on 16.7% of the cation sites, stress-free", "series": ["AlN with 16 Mg on cation sites and 8 X on cation sites, in a cell of 48 formula units, stress-free: the element X changes", "AlN with 2n Mg on cation sites and n Ta on cation sites, in a cell of 48 formula units, stress-free: the number n changes", "AlN with 16 X on cation sites and 8 Ta on cation sites, in a cell of 48 formula units, stress-free: the element X changes"], "method": "Plane-wave PAW DFT in our DFT code, with static nuclei, in a neutral periodic cell of 48 formula units, Al24Mg16Ta8N48. Structures were searched with the learned potential PET-MAD, which also proposed the steps, and relaxed on r²SCAN+rVV10's forces at the k-point (¼, ¼, ¼). Values in r²SCAN, PBEsol and LDA are each relaxed again in that functional, on its own lattice, and HSE06's are single points on the r²SCAN+rVV10 structures. Energies, gaps and charges are taken on four k-points that include Γ, after a search for lower electronic states, which also tries spin in the main method, and in the others if the gap is narrow. A gap is between the last filled and the first empty level there, a defect's included. The smooth cutoff is centred at 570 eV, or 510 eV in HSE06. The cell's size and c/a are free, and it keeps its hexagonal or cubic shape. The cations are in one fixed quasi-random arrangement. Coordinations are Hoppe's effective ones, with their weighted bond lengths. The layered structure is the wurtzite's own cell, relaxed with each column's mean buckling held at zero, so it needn't be a minimum. Rock salt and zinc blende have a quasi-random arrangement of their own. Two cells' levels are lined up by the mean electrostatic potential at their N atoms. There is no vibrational, surface or interface energy.", "known_errors": ["The checks against measurements give mean differences, for r²SCAN+rVV10 unless another method is named. Our marks were set beforehand. A value's is in brackets, and changes between compositions or stresses have to be within 50% of their size, with 80% going the right way.", "The lattice constant a, against AlScN and GaScN films: 0.8% off on 13 values (mark 1%); the changes are 31% off; 9 of 9 go the right way. This met our marks.", "The ratio c/a, against AlScN, AlBN, GaScN and ZnMgO films: 0.9% off on 20 values (mark 1.5%); the changes are 33% off; 12 of 12 go the right way. This met our marks.", "The HSE06 gap, against AlScN, AlBN, AlYN and ZnMgO films: 12% off on 13 values (mark 10%); the changes are 39% off; 7 of 8 go the right way. This missed our marks.", "The dopant's share past which rock salt is lower than wurtzite, against where it first appears in films: 33% off on 4 values (mark 25%). This missed our marks. It's 49% against 35 to 40% in AlScN, 37% against 58% in ZnMgO, and 19% against 30% in AlCrN.", "Other dopants weren't checked, nor the effects of vacancies or strain.", "VASP's r²SCAN+rVV10 differs by 1% on 7 energies (of 339 meV per formula unit on average).", "In undoped crystals, on 33 energies (of 350 meV per formula unit on average), the differences from the RPA are 3% for r²SCAN+rVV10, 5% for r²SCAN, 9% for PBEsol, 6% for LDA and 4% for HSE06.", "A doped cell's stress-free phases are searched twice, the second time harder. So a lower form may remain.", "Another quasi-random arrangement of the dopants changed 36 energies between phases by 5% on average, and 27 meV per formula unit at most."], "doubts": ["Some of these results are doubtful; see the notes after them."], "energy_over_the_wurtzite_phase_meV_per_formula_unit": {"layered hexagonal (held flat)": {"r²SCAN+rVV10": -12.2, "r²SCAN": -1.0, "PBEsol": -31.8, "HSE06": -9.6, "methods_agree_on_the_sign": "too close to tell among these, but the wurtzite phase isn't kept in LDA"}, "rock salt": {"r²SCAN+rVV10": 2.7, "r²SCAN": 48.0, "PBEsol": -52.6, "HSE06": 14.0, "methods_agree_on_the_sign": "no among these, but the wurtzite phase isn't kept in LDA"}, "zinc blende": {"r²SCAN+rVV10": 91.9, "r²SCAN": 90.4, "PBEsol": 84.6, "HSE06": 96.4, "methods_agree_on_the_sign": "yes among these, but the wurtzite phase isn't kept in LDA"}}, "lowest_of_these": {"r²SCAN+rVV10": "layered", "r²SCAN": "layered or wurtzite (within 2 meV)", "PBEsol": "rock salt", "HSE06": "layered"}, "changes": {"from": "AlN, stress-free", "the layered hexagonal (held flat) phase's energy over the wurtzite phase's, in meV per formula unit": {"r²SCAN+rVV10": -229.6, "r²SCAN": -228.4, "PBEsol": -216.5, "HSE06": -225.5, "methods_agree_on_the_sign": "yes among these, but the wurtzite phase isn't kept in LDA"}, "the rock salt phase's energy over the wurtzite phase's, in meV per formula unit": {"r²SCAN+rVV10": -298.2, "r²SCAN": -294.2, "PBEsol": -261.3, "HSE06": -276.4, "methods_agree_on_the_sign": "yes among these, but the wurtzite phase isn't kept in LDA"}, "the zinc blende phase's energy over the wurtzite phase's, in meV per formula unit": {"r²SCAN+rVV10": 44.0, "r²SCAN": 42.1, "PBEsol": 40.1, "HSE06": 44.1, "methods_agree_on_the_sign": "yes among these, but the wurtzite phase isn't kept in LDA"}, "the wurtzite phase's gap, in eV": {"r²SCAN+rVV10": -3.06, "r²SCAN": -3.08, "PBEsol": -2.53, "HSE06": -2.98, "methods_agree_on_the_sign": "yes among these, but the wurtzite phase isn't kept in LDA"}, "the wurtzite phase's last filled and first empty levels, in eV": {"HSE06": [1.32, -1.66]}}, "phases": {"wurtzite": {"search": "PET-MAD relaxed 51 starts, of which 51 kept this phase, and r²SCAN+rVV10 refined 2.", "r²SCAN+rVV10": {"a_A": 3.277, "c_A": 4.992, "c_over_a": 1.523, "mean_u": 0.395, "least_and_most_buckling_of_a_column_A": [0.36, 0.69], "volume_per_cation_site_A3": 23.22, "by_element": {"Al": {"coordination": 3.8, "bond_A": 1.898, "bader_charge_e": 2.49}, "Ta": {"coordination": 3.9, "bond_A": 1.951, "bader_charge_e": 2.5}, "Mg": {"coordination": 3.9, "bond_A": 2.05, "bader_charge_e": 1.7}, "N": {"coordination": 3.8, "bond_A": 1.949, "bader_charge_e": -2.23}}}, "r²SCAN": {"a_A": 3.279, "c_A": 5.022}, "PBEsol": {"a_A": 3.292, "c_A": 4.968}, "gap_eV": {"r²SCAN+rVV10": 1.83, "r²SCAN": 1.82, "PBEsol": 1.58, "HSE06": 2.65}}, "layered hexagonal (held flat)": {"r²SCAN+rVV10": {"a_A": 3.448, "c_A": 4.237, "c_over_a": 1.229, "mean_u": 0.5, "least_and_most_buckling_of_a_column_A": [0.0, 0.0], "volume_per_cation_site_A3": 21.81, "by_element": {"Al": {"coordination": 4.5, "bond_A": 1.967, "bader_charge_e": 2.51}, "Ta": {"coordination": 4.7, "bond_A": 2.01, "bader_charge_e": 2.55}, "Mg": {"coordination": 4.8, "bond_A": 2.095, "bader_charge_e": 1.71}, "N": {"coordination": 4.6, "bond_A": 2.014, "bader_charge_e": -2.25}}}, "r²SCAN": {"a_A": 3.454, "c_A": 4.243}, "PBEsol": {"a_A": 3.458, "c_A": 4.237}, "LDA": {"a_A": 3.428, "c_A": 4.199}, "gap_eV": {"r²SCAN+rVV10": 1.59, "r²SCAN": 1.62, "PBEsol": 1.29, "LDA": 1.23, "HSE06": 2.3}, "last_filled_and_first_empty_levels'_shifts_from_the_wurtzite_phase_eV": {"HSE06": [-0.11, -0.45]}}, "rock salt": {"search": "PET-MAD relaxed 51 starts, of which 51 kept this phase, and r²SCAN+rVV10 refined 2.", "r²SCAN+rVV10": {"a_A": 4.212, "volume_per_cation_site_A3": 18.68, "by_element": {"Al": {"coordination": 5.6, "bond_A": 2.053, "bader_charge_e": 2.53}, "Ta": {"coordination": 5.6, "bond_A": 2.069, "bader_charge_e": 2.61}, "Mg": {"coordination": 5.8, "bond_A": 2.156, "bader_charge_e": 1.71}, "N": {"coordination": 5.7, "bond_A": 2.088, "bader_charge_e": -2.27}}}, "r²SCAN": {"a_A": 4.219}, "PBEsol": {"a_A": 4.218}, "LDA": {"a_A": 4.181}, "gap_eV": {"r²SCAN+rVV10": 1.41, "r²SCAN": 1.46, "PBEsol": 1.05, "LDA": 0.98, "HSE06": 2.1}, "last_filled_and_first_empty_levels'_shifts_from_the_wurtzite_phase_eV": {"HSE06": [-0.18, -0.72]}}, "zinc blende": {"search": "PET-MAD relaxed 51 starts, of which 51 kept this phase, and r²SCAN+rVV10 refined 2.", "r²SCAN+rVV10": {"a_A": 4.552, "volume_per_cation_site_A3": 23.58, "by_element": {"Al": {"coordination": 3.8, "bond_A": 1.899, "bader_charge_e": 2.48}, "Ta": {"coordination": 3.9, "bond_A": 1.937, "bader_charge_e": 2.44}, "Mg": {"coordination": 3.8, "bond_A": 2.066, "bader_charge_e": 1.69}, "N": {"coordination": 3.7, "bond_A": 1.948, "bader_charge_e": -2.21}}}, "r²SCAN": {"a_A": 4.56}, "PBEsol": {"a_A": 4.561}, "LDA": {"a_A": 4.522}, "gap_eV": {"r²SCAN+rVV10": 0.87, "r²SCAN": 0.91, "PBEsol": 0.66, "LDA": 0.6, "HSE06": 1.57}, "last_filled_and_first_empty_levels'_shifts_from_the_wurtzite_phase_eV": {"HSE06": [0.35, -0.73]}}}, "r²SCAN+rVV10_structure_of_the_wurtzite_phase": {"cell_A": [[9.832, 0.0, 0.0], [0.0, 11.353, 0.0], [0.0, 0.0, 9.985]], "fractional_positions": {"Al": "0.9895 0.0058 0.9965; 0.1631 0.2511 0.9934; 0.9900 0.0020 0.5031; 0.1655 0.2588 0.5017; 0.9933 0.1741 0.7577; 0.1558 0.4200 0.7591; 0.9958 0.6600 0.2501; 0.9950 0.4879 0.5026; 0.9803 0.6531 0.7545; 0.3359 0.1676 0.2635; 0.5050 0.4162 0.2535; 0.5038 0.2552 0.4986; 0.5033 0.9229 0.2624; 0.5107 0.9176 0.7575; 0.8296 0.2541 0.9867; 0.6676 0.9978 0.5064; 0.8306 0.2545 0.5091; 0.6703 0.1623 0.7610; 0.8298 0.4175 0.7531; 0.6663 0.4940 0.9937; 0.8338 0.9154 0.2531; 0.6750 0.4932 0.5057; 0.8299 0.7486 0.5037; 0.6769 0.6586 0.7636", "Ta": "0.0027 0.1674 0.2456; 0.1592 0.7497 0.4844; 0.1607 0.9215 0.7498; 0.3319 0.1694 0.7395; 0.3359 0.6661 0.2433; 0.3344 0.6645 0.7614; 0.6645 0.1641 0.2416; 0.6749 0.6640 0.2368", "Mg": "0.1609 0.4194 0.2483; 0.9960 0.5001 0.9991; 0.1538 0.7527 0.0029; 0.1699 0.9241 0.2477; 0.3413 0.0046 0.0082; 0.5014 0.2546 0.9928; 0.3409 0.0033 0.4810; 0.5079 0.4198 0.7564; 0.3308 0.4900 0.9960; 0.5110 0.7551 0.9857; 0.3331 0.4878 0.4958; 0.5152 0.7508 0.5035; 0.6701 0.9973 0.9921; 0.8366 0.4214 0.2515; 0.8435 0.7507 0.9911; 0.8265 0.9131 0.7554", "N": "0.9901 0.0048 0.1960; 0.1736 0.2347 0.1883; 0.9977 0.1656 0.4430; 0.1517 0.4109 0.4525; 0.0072 0.0156 0.6911; 0.1571 0.2518 0.6929; 0.9980 0.1696 0.9490; 0.1611 0.4023 0.9418; 0.9972 0.5110 0.2014; 0.1615 0.7446 0.2204; 0.9928 0.6633 0.4492; 0.1485 0.9163 0.4599; 0.9957 0.4952 0.6935; 0.1638 0.7495 0.6871; 0.0054 0.6646 0.9289; 0.1553 0.9315 0.9387; 0.3478 0.0089 0.2195; 0.4964 0.2495 0.2096; 0.3316 0.1855 0.4540; 0.5185 0.4117 0.4439; 0.3324 0.9971 0.6978; 0.5063 0.2399 0.6901; 0.3205 0.1732 0.9270; 0.5081 0.4220 0.9556; 0.3460 0.5022 0.2127; 0.5047 0.7578 0.2061; 0.3320 0.6716 0.4406; 0.5174 0.9194 0.4458; 0.3190 0.5038 0.7063; 0.5064 0.7450 0.7115; 0.3294 0.6700 0.9494; 0.4987 0.9216 0.9363; 0.6696 0.9973 0.2091; 0.8340 0.2447 0.1876; 0.6726 0.1669 0.4408; 0.8329 0.4096 0.4564; 0.6582 0.0074 0.6918; 0.8321 0.2470 0.6969; 0.6762 0.1705 0.9479; 0.8231 0.4095 0.9403; 0.6593 0.4998 0.1929; 0.8421 0.7546 0.2091; 0.6825 0.6553 0.4321; 0.8346 0.9170 0.4483; 0.6790 0.5056 0.6911; 0.8301 0.7392 0.6884; 0.6749 0.6540 0.9528; 0.8458 0.9217 0.9541"}}, "notes_on_the_results": {"doubts": ["In LDA, the wurtzite phase flattened into the non-polar layered structure. It ended with a mean buckling of -0.01 Å, 24 columns flat, and its atoms 0.10 Å rms sideways from their sites."]}, "run_times": ["one phase's search with PET-MAD, and its r²SCAN+rVV10 relaxations in our DFT code, 6 runs (96 atoms): 137 to 274 s each on 8 vCPUs (AMD EPYC, Intel Xeon).", "one route's r²SCAN+rVV10 relaxations and elastic bands in our DFT code, with starts and steps from PET-MAD (96 atoms): 1,097 s on 8 vCPUs (Intel Xeon).", "r²SCAN+rVV10 single points in our DFT code, with a search for lower electronic states and Bader charges (96 atoms): 1,555 s on 8 vCPUs (Intel Xeon).", "the phases, bands and saddle relaxed again in r²SCAN, in our DFT code, with steps from PET-MAD (96 atoms): 1,091 s on 8 vCPUs (Intel Xeon).", "r²SCAN single points in our DFT code, with a search for lower electronic states (96 atoms): 467 s on 8 vCPUs (Intel Xeon).", "the phases, bands and saddle relaxed again in PBEsol, in our DFT code, with steps from PET-MAD (96 atoms): 1,196 s on 8 vCPUs (Intel Xeon).", "PBEsol single points in our DFT code, with a search for lower electronic states (96 atoms): 422 s on 8 vCPUs (Intel Xeon).", "the phases, bands and saddle relaxed again in LDA, in our DFT code, with steps from PET-MAD (96 atoms): 203 s on 8 vCPUs (Intel Xeon).", "LDA single points in our DFT code, with a search for lower electronic states (96 atoms): 165 s on 8 vCPUs (Intel Xeon).", "HSE06 single points in our DFT code, with a search for lower electronic states (96 atoms): 1,944 s on 16 vCPUs (AMD EPYC)."]}